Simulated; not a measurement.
{"formula": "CeFe4P12", "space_group": "Im-3", "property": "self-trapping of a carrier as a small polaron", "of": {"carrier": "hole"}, "method": {"name": "r²SCAN supercell at one k-point, searched from several distortions in PBEsol, with the carrier's self-interaction avoided by taking its energy from an orbital of the distorted, neutral cell and its forces from a run with a twentieth of it", "program": "VASP 6.6.1, with our DFT code for the permittivities", "known_error": "In 34 cases in oxides and halides, of which only three were free holes, it agreed with measurement on whether a carrier traps itself."}, "notes": ["The remaining notes are on the crystal's structure and ground state.", "r²SCAN leaves the 4f electron of trivalent Ce at the Fermi level, which can make an insulator a metal. A partly filled 4f shell has several states in r²SCAN, and a calculation can end in one that is up to 0.1 eV per atom above the lowest."], "structure": {"cell": {"a": 7.761}, "sites": [["Ce", "2a", 0, 0, 0], ["Fe", "8c", 0.25, 0.25, 0.25], ["P", "24g", 0, 0.151, 0.3513]], "relaxed_in": "r²SCAN", "starting_structure": "a calculated one from the Materials Project"}, "values": {"trapping_energy_eV": 0.0}, "ground_state": {"method": "r²SCAN", "program": "our DFT code", "energy_above_hull_meV_per_atom": 0, "magnetic_order": "none"}, "notes_on_the_results": {"notes": ["The supercell has 68 atoms, and its images lie 11.0 Å apart. In that cell, at one mean-value k-point, away from Γ, VASP relaxed seven starting distortions with PBEsol, in which none bound the hole, and then the likeliest of them with r²SCAN. In r²SCAN, at that k-point, the undistorted cell's highest filled orbital is 76% on Fe, 16% on P and 8% on Ce, counting only what lies within spheres about the atoms.", "No self-trapped hole was found. From the likeliest starting structure it spread too far to count as localised in both functionals, even when the forces that it exerts on the atoms were artificially increased. So the trapping energy is given as 0. A large polaron, wider than the cell, isn't ruled out.", "A starting distortion around a single atom was calculated for Fe, P and Ce. The ions of Fe are kept low-spin, and the method hasn't been tested on them.", "The remaining notes are on the crystal's structure and ground state.", "At its size, the gap in r²SCAN is typically 20 to 40% too narrow, by our tests, and can be under half the real one."]}, "run_times": {"this_property": ["Our DFT code, r²SCAN single point (17 atoms, 4×4×4 k-mesh): 22 s on 4 vCPUs (Intel Xeon Platinum 8175M).", "Our DFT code, r²SCAN DFPT Γ-point phonons, permittivity and Born charges with their ground state (17 atoms, 6×6×6 k-mesh, 8×8×8 k-mesh for the field's response in a reduced basis): 9.9 min on 16 vCPUs (AMD EPYC)."]}}